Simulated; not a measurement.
{"formula": "BaF2", "space_group": "Fm-3m", "property": "the elastic constants, and the bulk, shear and Young's moduli", "method": {"name": "small strains, starting from the crystal as relaxed in LAK", "program": "VASP 6.6.1", "run_in": "LAK", "as_run": ["VASP strained the relaxed crystal, in LAK."], "in_general": "The cell is strained slightly along each independent direction, its atoms are relaxed, and the elastic constants are read from the stresses, in the ground state's own method and magnetic order. The moduli are Hill's means for a dense polycrystal at 0 K. They say how a perfect crystal gives at first, and nothing of when it yields or breaks. Our DFT code, VASP or ABINIT gives the forces and stresses, and our own scripts fit the constants to them. Outside our DFT code they also relax the atoms, and they correct VASP's stress for its cutoff."}, "notes": ["VASP strained the relaxed crystal, in LAK."], "structure": {"cell": {"a": 6.226}, "sites": [["Ba", "4a", 0, 0, 0], ["F", "8c", 0.25, 0.25, 0.25]], "relaxed_in": "LAK", "starting_structure": "a measured one from the Crystallography Open Database"}, "values": {"bulk_modulus_in_GPa": 64, "shear_modulus_in_GPa": 25, "Young's_modulus_in_GPa": 67}, "notes_on_the_results": {"notes": ["Elastic constants in GPa (atoms relaxed under strains of about 1%): C₁₁ = 95.6, C₁₂ = 47.9, C₄₄ = 26.4.", "A polycrystal, by Hill's mean: bulk modulus 63.8 GPa, shear modulus 25.3 GPa, Young's modulus 67.1 GPa, Poisson's ratio 0.32."]}, "run_times": {"this_calculation": ["The learned potential PET-OMat, finite-difference Hessian to precondition DFT's relaxation, 2 runs (3 atoms): 11 s each on 4 vCPUs (AMD EPYC).", "VASP, LAK relaxation in a fixed cell for the elastic constants, 2 runs (3 atoms, 7×7×7 k-mesh, 2 steps): 83 to 85 s each on 4 vCPUs (Intel Xeon).", "Together these used 13 vCPU-minutes."]}}